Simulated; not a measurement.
{"formula": "Ca6HfO8", "space_group": "Fm-3m", "property": "Seebeck coefficient against doping and temperature", "of": {"carriers": "holes"}, "method": {"name": "Boltzmann equation at a constant relaxation time, on HSE06's bands with spin–orbit coupling, as our own script fitted them to its levels and r²SCAN's", "program": "The DFT code and BoltzTraP2 26.3.1"}, "notes": ["BoltzTraP2 interpolated the bands from 36 k-points that symmetry leaves distinct, and misses further points near the edges by about 1 meV.", "Each mass is that of one parabolic band with as many holes and the same conductivity or Seebeck coefficient.", "While one sign of carrier conducts, the coefficient depends on how the relaxation time changes with energy, and not on its length. The second set of values has scattering in proportion to the density of states, which in doped crystals missed measurements by more, nearly always falling short, and sometimes had the wrong sign.", "Doping only moves the Fermi level in the static crystal's bands, which is crude at 10²¹ per cm³. Phonon drag and polarons are left out, and whether the crystal can be so doped or so heated isn't calculated.", "The remaining notes are on the crystal's structure and ground state.", "The gap in r²SCAN is typically 20 to 30% too narrow, by our tests."], "caution": "Some of these results are doubtful; see the notes after them.", "structure": {"cell": {"a": 9.529}, "sites": [["Ca", "24d", 0, 0.25, 0.25], ["Hf", "4a", 0, 0, 0], ["O", "8c", 0.25, 0.25, 0.25], ["O", "24e", 0.2202, 0, 0]], "relaxed_in": "r²SCAN", "starting_structure": "a calculated one from the Materials Project"}, "values": {"net_doping_per_cm3": [1e+18, 1e+19, 1e+20, 1e+21], "seebeck_coefficient_microvolt_per_K": {"300 K": [739, 541, 345, 163], "600 K": [820, 622, 424, 230], "900 K": [863, 665, 467, 270]}, "seebeck_coefficient_with_scattering_by_density_of_states_microvolt_per_K": {"300 K": [664, 466, 273, 112], "600 K": [773, 574, 377, 191], "900 K": [830, 632, 434, 241]}, "conductivity_over_relaxation_time_1e18_per_ohm_m_s": {"300 K": [0.0064, 0.064, 0.63, 5.9], "600 K": [0.0052, 0.052, 0.51, 4.9], "900 K": [0.0044, 0.044, 0.44, 4.3]}, "fermi_level_below_the_valence_band_top_eV": {"300 K": [-0.16, -0.1, -0.03, 0.04], "600 K": [-0.37, -0.25, -0.13, -0.01], "900 K": [-0.61, -0.43, -0.25, -0.07]}, "conductivity_mass_in_electron_masses": {"300 K": [4.4, 4.4, 4.4, 4.8], "600 K": [5.5, 5.5, 5.5, 5.7], "900 K": [6.4, 6.4, 6.4, 6.6]}, "seebeck_mass_in_electron_masses": {"300 K": [6.7, 6.7, 6.8, 6.9], "600 K": [6.3, 6.3, 6.3, 6.2], "900 K": [5.8, 5.8, 5.8, 5.8]}, "highest_power_factor_over_relaxation_time_1e10_W_per_m_K2_s": {"300 K": 16, "600 K": 26, "900 K": 31}, "doping_at_that_power_factor_per_cm3": {"300 K": 1e+21, "600 K": 1e+21, "900 K": 1e+21}, "seebeck_coefficient_at_that_power_factor_microvolt_per_K": {"300 K": 163, "600 K": 230, "900 K": 270}, "gap_of_these_bands_eV": 5.79}, "ground_state": {"method": "r²SCAN", "program": "dft", "energy_above_hull_meV_per_atom": 12, "magnetic_order": "none"}, "notes_on_the_results": {"notes": ["The bands are r²SCAN's, corrected by a fit to HSE06's own levels at 33 k-points. Near the edges the fit misses a point that is left out of it by about 1 meV, on average.", "The bands have a gap of 5.79 eV, against a gap of 4.66 eV in r²SCAN with spin–orbit coupling.", "Within 0.3 eV of their top, the valence bands have maxima at Γ (one valley, shared by 2 bands), at Γ (one valley, 0.10 eV lower), at X (3 valleys, 0.24 eV lower) and at X (3 valleys, 0.26 eV lower). Valleys with a barrier of under 15 meV between them count as one.", "The highest power factor is sought among the dopings of 10¹⁷ to 10²¹ per cm³ that give the coefficient the carriers' own sign, and leave the Fermi level within 0.5 eV of the gap. At 300, 600 and 900 K it is still rising at one of those limits."], "on_the_method": {"known_error": "In our only tests with gaps over 1 eV in r²SCAN, on three oxides and TiCoSb, whose gaps reach 2.2 eV, it fell short of all 14 measured coefficients, typically by a third."}}, "run_times": {"this_property": ["r²SCAN+SOC single point with band energies, 3 runs (15 atoms, 4×4×4 k-mesh): from 13 s (bands at 7 k-points) to 25 s (bands at 37 k-points) on 16 vCPUs (AMD EPYC), summing to 56 s.", "r²SCAN+SOC single point with band energies (15 atoms, 4×4×4 k-mesh, bands at 3 k-points): 25 s on 4 vCPUs (AMD EPYC).", "Gaussian-process model of a hybrid's correction to the bands, 3 runs: 1 s each on 4 vCPUs (Intel Xeon), summing to 3 s.", "HSE06+SOC single point with band energies, 2 runs (15 atoms, 16 k-points, light settings): 1.9 min (bands at 12 k-points) and 2.6 min (bands at 18 k-points) on 16 vCPUs (AMD EPYC).", "BoltzTraP2, band interpolation and Boltzmann transport (15 atoms, 16 bands, 36 irreducible k-points): 7 s on 4 vCPUs (Intel Xeon).", "BoltzTraP2, band interpolation and search for valleys (15 atoms, 16 bands, 36 irreducible k-points): 2 s on 4 vCPUs (Intel Xeon).", "Together these used 89 vCPU-minutes."]}}